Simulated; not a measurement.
{"formula": "C10H10CuN6O6", "space_group": "P-1", "property": "relaxed structure and formation energy", "method": {"name": "r²SCAN+rVV10", "program": "dft", "known_error": "On molecular and organic crystals with hydrogen in our tests, none with a Hubbard U, it put 14 formation energies 0.1 eV per atom below their measured enthalpies, and made volumes 5% too small, on average. Its competing phases and elements may have used one too. Put on one zero, their energies agreed within 0.13 meV per atom in nine of ten, but about one magnetic run in fifty ended in another state."}, "notes": ["The hull is built from a list of measured and predicted phases of these elements, in the same method. Most of those were relaxed by a learned potential and then loosely by DFT, which in a few left the potential's cell as it was.", "In our tests the cohesive energies of 22 transition metals missed by 0.4 eV per atom on average, and a compound carries its elements' errors in proportion.", "The formation energy leaves out zero-point energy, which matters with so much hydrogen.", "An organic compound can lie far above the hull and still keep, since its bonds change only over high barriers.", "The groups are judged by their atoms' distances, and leave out bonds to metals.", "A label such as C1 counts that element's sites, in the structure's order.", "The formation energy is relative to fcc Cu, graphite, O₂ molecules, N₂ molecules and H₂ molecules.", "Our list of phases has no other structure of this formula, so none was compared.", "r²SCAN binds monovalent Cu in oxides too weakly against divalent Cu and the metal, by about 0.1 eV for each Cu atom in our test against measurement. So it makes Cu₂O unstable against CuO and Cu, though the real one is stable.", "Without a U, the gap in r²SCAN+rVV10 of a compound with moments on an open d shell can be several times too narrow.", "r²SCAN+rVV10 can choose the wrong magnetic order, or give one to a crystal that really has none."], "caution": "Some of these results are doubtful; see the notes after them.", "structure": {"cell": {"a": 5.801, "b": 7.088, "c": 9.143, "alpha": 82.81, "beta": 82.81, "gamma": 68.45}, "sites": [["Cu", "1a", 0, 0, 0], ["C", "2i", 0.0056, 0.4301, 0.5678], ["C", "2i", 0.1259, 0.3032, 0.8078], ["C", "2i", 0.1132, 0.824, 0.3067], ["C", "2i", 0.1365, 0.4336, 0.6839], ["C", "2i", 0.2413, 0.9715, 0.304], ["O", "2i", 0.1574, 0.7496, 0.8936], ["O", "2i", 0.4584, 0.8267, 0.9566], ["O", "2i", 0.4597, 0.4386, 0.1657], ["N", "2i", -0.0038, 0.8256, 0.1873], ["N", "2i", 0.1169, 0.6982, 0.4273], ["N", "2i", 0.3942, 0.7094, 0.8944], ["H", "2i", 0.1039, 0.1215, 0.3256], ["H", "2i", 0.2171, 0.2998, 0.9053], ["H", "2i", 0.2391, 0.5341, 0.6796], ["H", "2i", 0.3396, 0.9876, 0.1963], ["H", "2i", 0.37, 0.9222, 0.3901]], "relaxed_in": "r²SCAN+rVV10", "before_relaxation": {"source": "a measured one from the Crystallography Open Database", "space_group": "P-1", "cell": {"a": 6.111, "b": 7.445, "c": 9.335, "alpha": 82.29, "beta": 83.07, "gamma": 67.23}, "sites": [["Cu", "1a", 0, 0, 0], ["C", "2i", 0.0025, 0.4331, 0.5691], ["C", "2i", 0.1075, 0.3097, 0.8113], ["C", "2i", 0.1141, 0.8148, 0.3074], ["C", "2i", 0.1174, 0.4376, 0.6887], ["C", "2i", 0.2408, 0.9543, 0.3079], ["O", "2i", 0.1608, 0.7605, 0.8882], ["O", "2i", 0.4469, 0.8365, 0.9545], ["O", "2i", 0.4654, 0.4176, 0.1719], ["N", "2i", 0.0056, 0.8181, 0.1862], ["N", "2i", 0.1137, 0.6925, 0.4296], ["N", "2i", 0.3895, 0.7235, 0.8902], ["H", "2i", 0.1274, 0.0791, 0.3335], ["H", "2i", 0.1793, 0.3114, 0.8932], ["H", "2i", 0.197, 0.5221, 0.6867], ["H", "2i", 0.3159, 0.9699, 0.2132], ["H", "2i", 0.3591, 0.9022, 0.3773]]}}, "values": {"formation_energy_eV_per_atom": -0.149, "energy_above_hull_meV_per_atom": 442, "cohesive_energy_eV_per_atom": 4.71, "band_gap_eV": 1.71, "gap_is_direct": false, "least_direct_gap_eV": 1.94, "density_g_per_cm3": 1.8, "volume_Å3_per_atom": 10.47, "magnetic_order": "ferromagnetic", "kind_of_order_is_decided_in_this_method": false, "net_moment_μB_per_formula_unit": 1.0, "covalent_groups_of_non_metals_per_formula_unit": {"C10H10N4": 1, "NO3": 2}, "dimensions_of_bonding": 1, "is_polar": false, "nearest_neighbours_Å": {"C–H": 1.08, "O–N": 1.22, "C–N": 1.33, "Cu–N": 1.99}, "neighbours": {"Cu": "2 N at 1.99 Å and 4 O (2 at 1.99 and 2 at 2.49 Å) [2 more N at 2.62 Å]", "C1": "1 N at 1.34 Å and 2 C at 1.39 and 1.48 Å", "C2": "1 H at 1.08 Å, 1 N at 1.34 Å and 1 C at 1.38 Å (N–C–C 121°)", "C3": "2 N at 1.33 and 1.35 Å and 1 C at 1.49 Å", "C4": "1 H at 1.08 Å and 2 C at 1.38 and 1.39 Å (C–C–C 117°)", "C5": "3 H at 1.09 Å and 1 C at 1.49 Å", "O1": "1 N at 1.30 Å and 1 Cu at 1.99 Å (N–O–Cu 104°)", "O2": "1 N at 1.25 Å and 1 Cu at 2.49 Å (N–O–Cu 82°)", "O3": "1 N at 1.22 Å", "N1": "2 C at 1.34 and 1.35 Å (118° apart) and 1 Cu at 1.99 Å", "N2": "2 C at 1.33 and 1.34 Å (118° apart)", "N3": "3 O (1 at 1.22, 1 at 1.25 and 1 at 1.30 Å)", "H1, H2, H3, H4 and H5": "1 C at 1.08 to 1.09 Å"}, "lowest_mixture_of_other_formulas": [{"formula": "NH4HCO3", "space_group": "Pccn", "share_of_atoms": 0.606, "formation_energy_eV_per_atom": -0.965, "structure_is_from": "the Materials Project"}, {"formula": "C", "share_of_atoms": 0.242}, {"formula": "N2", "space_group": "P4_2/mnm", "share_of_atoms": 0.121, "formation_energy_eV_per_atom": -0.047, "structure_is_from": "the Materials Project"}, {"formula": "Cu", "share_of_atoms": 0.03}], "energy_above_that_mixture_meV_per_atom": 442}, "measured": ["Measured at 294 K: a = 6.111 Å, b = 7.445 Å, c = 9.335 Å, α = 82.29°, β = 83.07° and γ = 67.23° (Janiak et al., Journal of the Chemical Society, Dalton Transactions, 1999; COD 7702403). The relaxed volume is 10.7% smaller. In the measured cell, the relaxed fractional coordinates put every atom but H within 0.16 Å of its measured place, and every H within 0.31 Å. A measured place of H is often rough, above all where it was found with X-rays, which hardly see H and put it too near the atom that it is bonded to."], "notes_on_the_results": {"notes": ["DFT reaches this structure both by itself and after a learned potential has taken the relaxation's first steps. No distortion of lower symmetry was looked for, except any that an order of spins or orbitals brings, so the crystal may be unstable against one.", "Another state ties with parallel spins, which are shown by convention.", "The lowest orders that were compared lie within 1 meV per magnetic atom of each other, so in this method the crystal would order only below about 10 K, if at all, unless other pairs of spins couple more strongly.", "Its volume ends 11% smaller than in the measured structure from which it began. The calculation leaves out thermal and zero-point expansion.", "Through its 4 O, Cu shares edges with 2 N. Through its 3 O, N3 shares an edge with 1 Cu. That count leaves out C.", "The strongest bonds, judged by their lengths, form chains, and the shortest contact between those is O–H at 2.24 Å. Between atoms other than H it is O–O at 2.89 Å.", "The magnetic order is undecided, since the lowest states are too close to rank with confidence.", "The band gap runs from the top of the valence bands at the zone-boundary point k = (0.5, 0, 0.5) in the majority spin to the bottom of the conduction bands at a point near k = (0.13, 0.32, 0.34) in the other. The least direct gap within one spin lies at the zone-boundary point k = (0, 0.5, 0.5). Here k is in the reciprocal axes of the conventional cell."]}, "run_times": {"relaxation_and_ground_state": ["The learned potential PET-MAD, first guess at the structure, which DFT may not use (33 atoms): 20 s on 4 vCPUs (AMD EPYC).", "r²SCAN+rVV10 single point, 11 runs: from 7 s (33 atoms, 32 k-points, light settings) to 17 s (66 atoms, 16 k-points, spin-polarised, light settings) on 16 vCPUs (AMD EPYC), summing to 2.3 min.", "r²SCAN+rVV10 relaxation, 6 runs (spin-polarised): from 12 s (33 atoms, 18 k-points, 2 steps) to 59 s (33 atoms, 36 k-points, 15 steps) on 16 vCPUs (AMD EPYC), summing to 3.7 min.", "r²SCAN+rVV10 single point with band energies, 2 runs (33 atoms, 144 k-points, spin-polarised): 37 s (bands at 45 k-points) and 46 s (bands at 120 k-points) on 16 vCPUs (AMD EPYC).", "Together these used 2.0 vCPU-hours."]}}